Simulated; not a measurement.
{"formula": "CsHgF3", "space_group": "Pm-3m", "property": "effective masses", "method": {"name": "r²SCAN without spin–orbit coupling or phonons, as the bare bands' conductivity masses, averaged over each edge's carriers at 300 K", "program": "The DFT code and BoltzTraP2 26.3.1"}, "notes": ["The distance to the next band is the least at one k-point, among the states within 0.1 eV of the edge.", "Spin–orbit coupling on its heavy atoms can change the masses markedly.", "The remaining notes are on the crystal's structure and ground state.", "The gap of a halide in r²SCAN is typically 25 to 35% too narrow, by our tests.", "With spin–orbit coupling a gap in r²SCAN is usually too narrow, so it needn't be nearer the real one than the gap without."], "caution": "Some of these results are doubtful; see the notes after them.", "structure": {"cell": {"a": 4.586}, "sites": [["Cs", "1a", 0, 0, 0], ["Hg", "1b", 0.5, 0.5, 0.5], ["F", "3c", 0, 0.5, 0.5]], "relaxed_in": "r²SCAN", "starting_structure": "a calculated one from the Alexandria database"}, "values": {"electron_mass_mₑ": 0.36, "electron_density_of_states_mass_mₑ": 0.36, "effective_density_of_conduction_states_at_300_K_per_cm3": 5.3e+18, "conduction_bottom_at": "Γ", "distance_to_the_next_conduction_band_eV": "over 5", "hole_mass_mₑ": 0.9, "hole_density_of_states_mass_mₑ": 6.1, "effective_density_of_valence_states_at_300_K_per_cm3": 3.8e+20, "valence_top_at": "R", "distance_to_the_next_valence_band_eV": 0.0}, "ground_state": {"method": "r²SCAN", "program": "dft", "energy_above_hull_meV_per_atom": 0, "magnetic_order": "none"}, "notes_on_the_results": {"notes": ["Electrons, whose edge lies at Γ: 0.36 mₑ in all directions. Their density-of-states mass, with all bands and valleys, is 0.36 mₑ. At the edge's own wavevector, the next band lies 5.89 eV higher. Among the states within 0.1 eV of the edge, that vertical distance falls to about 5.82 eV.", "Two bands meet at the valence top, to within 5 meV.", "HSE06 puts the valence top at M, so the holes' masses may differ from these.", "The gap of these bands, 1.23 eV, is well under HSE06's with spin–orbit coupling, 2.32, so their edges may be other states than the real ones, or have other shapes.", "The remaining notes are on the crystal's structure and ground state.", "The crystal's relaxation began in space group R-3c with 10 atoms in the primitive cell, and ended within 0.03 Å of the higher symmetry of space group Pm-3m."], "on_the_method": {"known_error": "These bands' gap is far from HSE06's, which our tests don't cover, and a light band's mass can then be off by a factor of two or more."}}, "run_times": {"this_property": ["r²SCAN single point with band energies, 7 runs (5 atoms, 5×5×5 k-mesh): from 4 s (bands at 1 k-point) to 11 s (bands at 320 k-points) on 4 vCPUs (Intel Xeon), summing to 52 s.", "BoltzTraP2, band interpolation and Boltzmann transport (5 atoms, 3 bands, 379 irreducible k-points): 31 s on 4 vCPUs (Intel Xeon).", "Together these used 5.5 vCPU-minutes."]}}